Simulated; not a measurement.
{"formula": "NaInPo2", "space_group": "I4/mcm", "property": "relaxed structure and formation energy", "method": {"name": "r²SCAN+rVV10", "program": "our DFT code", "known_error": "On compounds with a large volume per atom in our tests, it missed measured formation enthalpies by 0.06 eV per atom and volumes by 1.7% on average."}, "notes": ["A learned potential took the relaxation's first steps, and DFT finished it. No distortion of lower symmetry was looked for, except any that an order of spins or orbitals brings, so the crystal may be unstable against one.", "The values with spin–orbit coupling rest on a further run, with no atom moved. All the others leave it out. In our tests on six compounds, our DFT code and VASP differed by 0.01 eV per atom on average in the coupling's effect on the formation energy.", "The hull is built from a list of measured and predicted phases of these elements, in the same method. Most of those were relaxed by a learned potential and then loosely by DFT, which in a few left the potential's cell as it was.", "Without spin–orbit coupling, which lowers free atoms of Tl, Pb, Bi and Po, the cohesive energy is too high.", "The density takes Po's mass number as 209.", "The formation energy is relative to bcc Na, fcc In and simple cubic Po.", "Nearly all the compounds of Po from which the hull is built are copies of like elements' compounds, so a missing competing phase is likelier than usual.", "Polonium has no stable isotope, so this crystal is radioactive.", "Its two gaps alone don't show whether spin–orbit coupling has inverted the bands.", "Without spin–orbit coupling, the gap in r²SCAN+rVV10 of a compound of Pb, Bi or Po can be far wider than the real one, as it is in PbTe and Bi₂Te₃.", "With spin–orbit coupling a gap in r²SCAN+rVV10 is usually too narrow, unless the bands are inverted, so it needn't be nearer the real one than the gap without."], "caution": "Some of these results are doubtful; see the notes after them.", "structure": {"cell": {"a": 8.48, "c": 7.331}, "sites": [["Na", "4a", 0, 0, 0.25], ["In", "4b", 0, 0.5, 0.25], ["Po", "8h", 0.1893, 0.6893, 0]], "relaxed_in": "r²SCAN+rVV10", "before_relaxation": {"source": "a guess, made by putting other elements into another crystal's structure, with its cell estimated from like compounds, by learned potentials and a fit to DFT's volumes", "space_group": "I4/mcm", "cell": {"a": 8.529, "c": 7.424}, "sites": [["Na", "4a", 0, 0, 0.25], ["In", "4b", 0, 0.5, 0.25], ["Po", "8h", 0.187, 0.687, 0]]}}, "values": {"formation_energy_eV_per_atom": -0.561, "energy_above_hull_meV_per_atom": 0, "cohesive_energy_eV_per_atom": 2.73, "band_gap_eV": 0.48, "gap_is_direct": false, "least_direct_gap_eV": 0.65, "density_g_per_cm3": 7.0, "volume_Å3_per_atom": 32.95, "magnetic_order": "none", "formation_energy_with_spin_orbit_eV_per_atom": -0.494, "band_gap_with_spin_orbit_eV": 0.12, "least_direct_gap_with_spin_orbit_eV": 0.44, "dimensions_of_bonding": 3, "is_polar": false, "nearest_neighbours_Å": {"In–Po": 2.92, "Na–Po": 3.59}, "neighbours": {"Na": "8 Po at 3.59 Å and 2 Na at 3.67 Å", "In": "4 Po at 2.92 Å [tetrahedron, angles 102 to 113°]", "Po": "2 In at 2.92 Å (78° apart) and 4 Na at 3.59 Å"}, "shortest_distances_of_other_pairs_Å": {"In–In": 3.67, "Po–Po": 3.94}, "lowest_mixture_of_other_formulas": [{"formula": "Na5In2Po6", "space_group": "Cmc2_1", "share_of_atoms": 0.65, "formation_energy_eV_per_atom": -0.693, "structure_is_by_analogy": true}, {"formula": "In7Po10", "space_group": "R32", "share_of_atoms": 0.283, "formation_energy_eV_per_atom": -0.267, "structure_is_by_analogy": true}, {"formula": "InPo", "space_group": "R3m", "share_of_atoms": 0.067, "formation_energy_eV_per_atom": -0.292, "structure_is_by_analogy": true}], "energy_above_that_mixture_meV_per_atom": -15}, "notes_on_the_results": {"notes": ["With a gap as narrow as this crystal's, r²SCAN+rVV10 can put the wrong valley lowest, as it does in Ge.", "Another structure of this formula, one built by analogy with a form of NaInSe₂, in space group R-3m, lies 68 meV per atom above the crystal.", "Not all of this formula's structures in our list were calculated, and another may lie nearer to the crystal in energy than the one that is 68 meV per atom higher.", "The relaxed crystal is itself among the listed phases, one built by analogy with a form of NaInTe₂.", "No moments survive from a start with parallel spins.", "The band gap is indirect, from a point near k = (0.18, 0.18, 0) to the zone-boundary point k = (1, 0, 0). The least direct gap lies at the zone-boundary point k = (1, 0, 0). Here k is in the reciprocal axes of the conventional cell."]}, "run_times": {"relaxation_and_ground_state": ["The learned potential PET-MAD, first guess at the structure, which DFT may not use (8 atoms): 14 s on 4 vCPUs (AMD EPYC).", "Our DFT code, r²SCAN+rVV10 single point, 2 runs (8 atoms): 8 s (45 k-points) and 40 s (32 k-points, spin-polarised) on 4 vCPUs.", "Our DFT code, r²SCAN+rVV10 relaxation (8 atoms, 4×4×4 k-mesh, 12 steps): 1.8 min on 4 vCPUs (AMD EPYC).", "Our DFT code, r²SCAN+rVV10 relaxation (8 atoms, 192 k-points, 6 steps): 53 s on 16 vCPUs (Intel Xeon).", "Our DFT code, r²SCAN+rVV10 single point with band energies (8 atoms, 5×5×5 k-mesh, bands at 59 k-points): 12 s on 16 vCPUs (Intel Xeon).", "Our DFT code, r²SCAN+rVV10 single point with band energies, 2 runs (8 atoms, 5×5×5 k-mesh): 14 s (bands at 8 k-points) and 15 s (bands at 16 k-points) on 4 vCPUs (AMD EPYC).", "Our DFT code, r²SCAN+rVV10+SOC single point with band energies, 2 runs (8 atoms, 45 k-points): 38 s (bands at 10 k-points) and 1.7 min (with a search for the band edges over many further k-points) on 16 vCPUs.", "Together these used 68 vCPU-minutes."]}}